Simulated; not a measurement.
{"material": "amorphous Al₀.₅B₀.₅O₀.₉₁N₀.₃₉ on GaN", "family": "amorphous insulators on GaN and silicon carbide", "design": {"channel": "GaN", "host": "Al", "guest": "B", "share": 0.5, "nitrogen": 0.3}, "what": "one cell of amorphous Al₀.₅B₀.₅O₀.₉₁N₀.₃₉", "formula": "Al29B29N22O54", "method": "Quenched from the melt with the learned potential PET-MAD, which also gave the vibrations, and relaxed with its cell in r²SCAN (our DFT code). The gap with vibrations is from one snapshot, so its difference from the gap at rest is noisy. A gap is at Γ. It passes over one filled level for every 20 anions, and up to as many empty ones that are spread over fewer than ten atoms. The optical permittivity is from r²SCAN in VASP.", "check_against_measurements": {"summary": "Barriers for holes were compared with 18 photoemission values from three groups, mostly of simple oxides on GaN. A change of insulator within one group's values was 0.63 eV off, against 1.03 eV for predicting no change, but among the metal oxides alone it was hardly better than predicting no change. Barriers for electrons failed the same check (1.6 eV off, no better than no change), and oxynitrides, the interface's own dipole and the other properties are unchecked.", "properties": {"barrier for holes": {"bar": "missed, with an error in a change of 0.63 eV, where 0.5 was allowed and predicting no change gives 1.03", "least_change_taken_as_resolved": "0.65 eV"}}, "failed": {"barrier for electrons": "an error in a change of 1.63 eV, against a bar of 0.50 and 1.60 for predicting no change"}}, "known_limit": "Against 12 measured cases on GaN and SiC, ten of this method's conduction edges were within about 0.8 eV, as often high as low. MgO's was about 3 eV too low, and that of an oxide of Al and Ti 1.5 eV too high. So a change in the barrier for electrons between insulators was no better than predicting none.", "caveats": ["By our own rule, a cell is partly crystallised if its cations' strongest Bragg peak is over half a perfect crystal's. Glassy ones have 0.15 to 0.4 of it, and some lie between.", "The hybrid's gaps of these glasses can miss those of real films by about 2 eV either way. Silica's is 9.9 eV against a measured 8.9 (Afanas'ev and Stesmans, 2000), and MgO's barriers on GaN are 2.3 eV for holes and 0.1 for electrons, against a measured 1.2 and 2.8 (Supardan and colleagues, 2019)."], "quench_ps": 14.4, "partly_crystallised": false, "density_g_cm3": 2.476, "optical_permittivity_zz": 2.749, "gap_ev": {"r2scan": 4.244, "hse06": 5.234, "dielectric_dependent_pbe0": 7.011, "dielectric_dependent_pbe0_with_vibrations": 6.924}, "cations": {"Al": {"anions_around": 4.379, "median_bond_angstrom": 1.839}, "B": {"anions_around": 3.069, "median_bond_angstrom": 1.431}}, "largest_force_left_ev_angstrom": 0.046, "structure_from_learned_potential": {"lattice_angstrom": [[11.552, 0.0, 0.0], [0.0, 11.552, 0.0], [0.0, 0.0, 11.552]], "sites_fractional": [["O", 0.3913, 0.6154, 0.3055], ["Al", 0.0502, 0.8343, 0.1302], ["O", 0.6038, 0.9398, 0.762], ["O", 0.3167, 0.8519, 0.1699], ["Al", 0.5103, 0.5708, 0.2103], ["O", 0.9724, 0.9054, 0.8072], ["Al", 0.7995, 0.7718, 0.3829], ["Al", 0.86, 0.1863, 0.384], ["B", 0.8617, 0.5672, 0.4446], ["O", 0.0102, 0.8283, 0.5912], ["B", 0.303, 0.5679, 0.2626], ["N", 0.6981, 0.0455, 0.2005], ["N", 0.9644, 0.6346, 0.7117], ["N", 0.9167, 0.4486, 0.0267], ["B", 0.9886, 0.2163, 0.9205], ["O", 0.6206, 0.5253, 0.6292], ["B", 0.9298, 0.6488, 0.2421], ["B", 0.6765, 0.0342, 0.3337], ["B", 0.8651, 0.6336, 0.8068], ["O", 0.3099, 0.6914, 0.9483], ["Al", 0.6579, 0.8794, 0.6262], ["O", 0.3065, 0.3126, 0.0888], ["Al", 0.0751, 0.1081, 0.5207], ["O", 0.6093, 0.6767, 0.1893], ["B", 0.7248, 0.5108, 0.6894], ["N", 0.5085, 0.2455, 0.3292], ["O", 0.226, 0.5122, 0.2109], ["O", 0.1737, 0.7661, 0.7743], ["Al", 0.6205, 0.4905, 0.4554], ["O", 0.9165, 0.8694, 0.4192], ["N", 0.766, 0.0596, 0.4163], ["O", 0.3601, 0.7121, 0.7092], ["Al", 0.0776, 0.9712, 0.901], ["O", 0.5799, 0.6337, 0.4359], ["O", 0.54, 0.369, 0.505], ["B", 0.6562, 0.6559, 0.8478], ["O", 0.6747, 0.8146, 0.4685], ["Al", 0.6815, 0.1331, 0.918], ["Al", 0.3016, 0.0862, 0.8654], ["O", 0.7739, 0.2058, 0.0177], ["Al", 0.3673, 0.9626, 0.0805], ["B", 0.5884, 0.3208, 0.008], ["N", 0.4769, 0.0565, 0.1558], ["Al", 0.0285, 0.7882, 0.7345], ["Al", 0.7209, 0.2038, 0.1639], ["B", 0.0298, 0.3983, 0.0226], ["O", 0.7696, 0.0585, 0.7992], ["O", 0.5663, 0.7483, 0.6136], ["O", 0.4151, 0.8958, 0.9452], ["O", 0.6659, 0.3956, 0.9585], ["N", 0.2939, 0.0944, 0.0277], ["Al", 0.5695, 0.8884, 0.9132], ["O", 0.9037, 0.2814, 0.8527], ["O", 0.6166, 0.1666, 0.7759], ["O", 0.8485, 0.2798, 0.5044], ["B", 0.6594, 0.0564, 0.7326], ["N", 0.8628, 0.6308, 0.3344], ["Al", 0.4274, 0.1918, 0.0728], ["B", 0.2703, 0.4955, 0.6522], ["Al", 0.4609, 0.085, 0.3144], ["B", 0.1668, 0.2959, 0.6136], ["B", 0.6032, 0.7257, 0.5001], ["N", 0.8931, 0.6895, 0.9127], ["B", 0.8003, 0.771, 0.9535], ["O", 0.8266, 0.6638, 0.5385], ["O", 0.5803, 0.872, 0.133], ["O", 0.4595, 0.3164, 0.7592], ["O", 0.3295, 0.4648, 0.9061], ["O", 0.3914, 0.5156, 0.6278], ["O", 0.8138, 0.2575, 0.2629], ["O", 0.3034, 0.8778, 0.372], ["O", 0.0003, 0.1035, 0.8906], ["Al", 0.488, 0.6279, 0.6818], ["B", 0.5002, 0.2041, 0.8161], ["O", 0.6577, 0.0477, 0.6032], ["N", 0.2, 0.2001, 0.5421], ["B", 0.3044, 0.1706, 0.4887], ["O", 0.144, 0.9803, 0.4539], ["Al", 0.9015, 0.0183, 0.7328], ["O", 0.2131, 0.9733, 0.8258], ["O", 0.9949, 0.1103, 0.3858], ["O", 0.1179, 0.4841, 0.0252], ["N", 0.2602, 0.3719, 0.6593], ["N", 0.8116, 0.4239, 0.6586], ["O", 0.4034, 0.2405, 0.5168], ["O", 0.5695, 0.4494, 0.2926], ["O", 0.0526, 0.3103, 0.6327], ["O", 0.4247, 0.1139, 0.7912], ["B", 0.6385, 0.7876, 0.1901], ["N", 0.9883, 0.6841, 0.151], ["B", 0.5926, 0.0004, 0.1284], ["N", 0.7479, 0.5945, 0.7831], ["Al", 0.4155, 0.5918, 0.938], ["Al", 0.8117, 0.353, 0.9684], ["B", 0.2593, 0.9787, 0.4181], ["O", 0.5366, 0.6177, 0.834], ["N", 0.1887, 0.5826, 0.6816], ["O", 0.6257, 0.0109, 0.9947], ["Al", 0.8097, 0.9326, 0.1567], ["O", 0.2351, 0.2314, 0.8629], ["N", 0.1277, 0.8663, 0.0031], ["O", 0.9533, 0.9441, 0.2007], ["O", 0.5712, 0.0001, 0.3695], ["N", 0.5228, 0.2325, 0.947], ["B", 0.9255, 0.6178, 0.5905], ["Al", 0.9485, 0.3625, 0.7273], ["Al", 0.2027, 0.2216, 0.0176], ["O", 0.7429, 0.8218, 0.2468], ["B", 0.0724, 0.5548, 0.7306], ["O", 0.7763, 0.4689, 0.4523], ["Al", 0.0258, 0.9596, 0.3402], ["Al", 0.2548, 0.8265, 0.9102], ["Al", 0.2743, 0.4627, 0.0613], ["N", 0.3301, 0.0791, 0.4107], ["N", 0.0535, 0.2753, 0.0078], ["N", 0.6784, 0.7582, 0.9125], ["B", 0.2536, 0.8592, 0.2653], ["Al", 0.4254, 0.36, 0.6186], ["O", 0.8288, 0.8581, 0.0274], ["N", 0.8203, 0.9322, 0.6011], ["Al", 0.3139, 0.3469, 0.8138], ["N", 0.5795, 0.2954, 0.1353], ["B", 0.9189, 0.8766, 0.542], ["B", 0.8143, 0.3821, 0.5408], ["B", 0.7568, 0.0234, 0.5326], ["O", 0.0474, 0.4624, 0.7924], ["Al", 0.9759, 0.5935, 0.02], ["B", 0.2471, 0.6897, 0.718], ["O", 0.4299, 0.5344, 0.0841], ["B", 0.4899, 0.2804, 0.4414], ["B", 0.5541, 0.333, 0.2507], ["O", 0.9686, 0.5429, 0.5094], ["O", 0.9874, 0.0862, 0.6356], ["O", 0.132, 0.8607, 0.2628]]}, "structure_after_r2scan": {"lattice_angstrom": [[11.227, 0.177, 0.068], [0.177, 11.762, -0.058], [0.068, -0.058, 11.523]], "sites_fractional": [["O", 0.3781, 0.6145, 0.3125], ["Al", 0.0609, 0.8336, 0.1336], ["O", 0.5999, 0.943, 0.7601], ["O", 0.329, 0.8561, 0.1721], ["Al", 0.5048, 0.575, 0.2158], ["O", 0.9698, 0.9138, 0.8132], ["Al", 0.8019, 0.7664, 0.3819], ["Al", 0.8633, 0.182, 0.3814], ["B", 0.8661, 0.5628, 0.4345], ["O", 0.0046, 0.8169, 0.6084], ["B", 0.2908, 0.5623, 0.2726], ["N", 0.7017, 0.0445, 0.1962], ["N", 0.9628, 0.6259, 0.7025], ["N", 0.9056, 0.4623, 0.022], ["B", 0.986, 0.2236, 0.9308], ["O", 0.6205, 0.5269, 0.6282], ["B", 0.9347, 0.6468, 0.2344], ["B", 0.6811, 0.0325, 0.3298], ["B", 0.8677, 0.6291, 0.7972], ["O", 0.3135, 0.697, 0.9484], ["Al", 0.6515, 0.8804, 0.6231], ["O", 0.3042, 0.3136, 0.0909], ["Al", 0.0787, 0.1058, 0.5226], ["O", 0.5981, 0.6837, 0.1925], ["B", 0.7259, 0.5093, 0.6883], ["N", 0.5114, 0.2458, 0.3298], ["O", 0.2193, 0.5016, 0.2202], ["O", 0.1669, 0.7612, 0.7827], ["Al", 0.6192, 0.4902, 0.4547], ["O", 0.9251, 0.8565, 0.4228], ["N", 0.7705, 0.0567, 0.4136], ["O", 0.3568, 0.7125, 0.7049], ["Al", 0.0767, 0.9772, 0.9053], ["O", 0.5795, 0.633, 0.4367], ["O", 0.5457, 0.3671, 0.505], ["B", 0.6564, 0.656, 0.8483], ["O", 0.6699, 0.8135, 0.4658], ["Al", 0.6807, 0.1346, 0.9154], ["Al", 0.2937, 0.0922, 0.8629], ["O", 0.7716, 0.2107, 0.0142], ["Al", 0.3609, 0.9673, 0.0785], ["B", 0.5811, 0.3209, 0.0082], ["N", 0.4746, 0.0586, 0.1532], ["Al", 0.0126, 0.7799, 0.7587], ["Al", 0.7212, 0.2002, 0.1615], ["B", 0.0208, 0.4075, 0.0267], ["O", 0.7689, 0.0565, 0.7962], ["O", 0.5681, 0.7466, 0.6165], ["O", 0.4134, 0.8999, 0.9431], ["O", 0.6535, 0.3996, 0.96], ["N", 0.2879, 0.0995, 0.026], ["Al", 0.5708, 0.8912, 0.9126], ["O", 0.9025, 0.2865, 0.856], ["O", 0.6147, 0.1675, 0.7729], ["O", 0.8477, 0.2781, 0.4989], ["B", 0.6554, 0.0568, 0.7302], ["N", 0.864, 0.6251, 0.325], ["Al", 0.4244, 0.1925, 0.0735], ["B", 0.2723, 0.4952, 0.6503], ["Al", 0.4632, 0.0872, 0.3119], ["B", 0.1679, 0.2954, 0.6144], ["B", 0.6023, 0.7246, 0.5004], ["N", 0.9053, 0.6977, 0.8945], ["B", 0.8045, 0.7752, 0.945], ["O", 0.827, 0.6628, 0.5295], ["O", 0.5853, 0.8746, 0.1249], ["O", 0.4601, 0.3201, 0.7625], ["O", 0.3277, 0.4668, 0.91], ["O", 0.3954, 0.5131, 0.628], ["O", 0.8165, 0.2507, 0.2596], ["O", 0.318, 0.8777, 0.376], ["O", 0.0075, 0.1127, 0.9089], ["Al", 0.4886, 0.6269, 0.6818], ["B", 0.4963, 0.2079, 0.8159], ["O", 0.6523, 0.0487, 0.5998], ["N", 0.204, 0.1964, 0.5486], ["B", 0.3121, 0.1667, 0.4946], ["O", 0.1505, 0.9747, 0.4633], ["Al", 0.8983, 0.0108, 0.7226], ["O", 0.2134, 0.9756, 0.8234], ["O", 0.0029, 0.1046, 0.3846], ["O", 0.1136, 0.4893, 0.0274], ["N", 0.2609, 0.3738, 0.6557], ["N", 0.8139, 0.4229, 0.6546], ["O", 0.4136, 0.2345, 0.5225], ["O", 0.5637, 0.4497, 0.293], ["O", 0.0505, 0.3112, 0.6314], ["O", 0.4182, 0.1225, 0.7872], ["B", 0.6358, 0.7899, 0.1892], ["N", 0.994, 0.6874, 0.1447], ["B", 0.594, 0.0017, 0.1235], ["N", 0.7496, 0.5897, 0.7844], ["Al", 0.4144, 0.5903, 0.9424], ["Al", 0.8041, 0.3592, 0.9696], ["B", 0.2679, 0.9766, 0.4233], ["O", 0.5361, 0.6183, 0.8363], ["N", 0.1888, 0.5825, 0.6804], ["O", 0.6276, 0.0134, 0.9911], ["Al", 0.8119, 0.9261, 0.1553], ["O", 0.2279, 0.2405, 0.8652], ["N", 0.1338, 0.8752, 0.0064], ["O", 0.9561, 0.9369, 0.2061], ["O", 0.5741, 0.9983, 0.365], ["N", 0.5204, 0.2314, 0.9465], ["B", 0.929, 0.6151, 0.5806], ["Al", 0.949, 0.3639, 0.7316], ["Al", 0.196, 0.2279, 0.0205], ["O", 0.7439, 0.8185, 0.2454], ["B", 0.0723, 0.5519, 0.7271], ["O", 0.7803, 0.468, 0.4476], ["Al", 0.0297, 0.9522, 0.3461], ["Al", 0.2591, 0.8302, 0.9069], ["Al", 0.2734, 0.4613, 0.0668], ["N", 0.3347, 0.0776, 0.4134], ["N", 0.0439, 0.2863, 0.0199], ["N", 0.6806, 0.7601, 0.9067], ["B", 0.2666, 0.8578, 0.2701], ["Al", 0.4301, 0.3581, 0.6204], ["O", 0.8324, 0.8565, 0.0228], ["N", 0.8169, 0.9281, 0.5975], ["Al", 0.3082, 0.3521, 0.8155], ["N", 0.5743, 0.2936, 0.1353], ["B", 0.9201, 0.8652, 0.5462], ["B", 0.8178, 0.3807, 0.5363], ["B", 0.7542, 0.0203, 0.5294], ["O", 0.0498, 0.4631, 0.7929], ["Al", 0.9797, 0.5976, 0.0134], ["B", 0.2419, 0.689, 0.7185], ["O", 0.4242, 0.5355, 0.0899], ["B", 0.4968, 0.2775, 0.4439], ["B", 0.5512, 0.3336, 0.2509], ["O", 0.9758, 0.5409, 0.4986], ["O", 0.9833, 0.0874, 0.6345], ["O", 0.1416, 0.8544, 0.2693]]}, "run_times": ["r²SCAN and HSE06 on the channel's crystal in our DFT code (4 atoms): 11 s on 16 vCPUs (Intel Xeon).", "melt, quench and vibrations of the glass with PET-MAD, 6 runs (134 atoms): 3,518 to 6,356 s each on 4 vCPUs (AMD EPYC).", "r²SCAN relaxation of the glass in our DFT code, 6 runs (134 atoms): 129 to 418 s each on 16 vCPUs (AMD EPYC, Intel Xeon).", "levels of the glass in our DFT code, once with HSE06 and twice with dielectric-dependent PBE0, 6 runs (134 atoms): 173 to 423 s each on 16 vCPUs (AMD EPYC, Intel Xeon).", "melt and quench of the insulator on the channel with PET-MAD, 10 runs (319 atoms): 717 to 1,908 s each on 16 vCPUs (AMD EPYC, Intel Xeon).", "r²SCAN relaxation of the stack in our DFT code, 10 runs (409 atoms): 470 to 1,843 s each on 16 vCPUs (AMD EPYC, Intel Xeon)."]}